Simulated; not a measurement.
{"film": "amorphous In–Ga–Zn oxide (In:Ga:Zn = 5:1:6)", "defect": "one H in an oxygen vacancy", "method": "Plane-wave PAW DFT in VASP 6.6.1, with the potentials In_d, Ga_d_GW, Zn, O and H, at 450 eV, in a periodic amorphous cell of about 72 metal atoms, made self-consistent at the one k-point (¼, ¼, ¼). Each run begins with a rough one in PBEsol, which in a charged cell gives a BRMIX warning, as it starts from neutral atoms. Every run is a single point at a structure that r²SCAN relaxed in our DFT code, in a cell that a learned potential had quenched. A defect's structure is a minimum from a search about one site. It needn't be the lowest there, nor its charge the stable one. The cell has one defect for about 100 O, and a uniform background cancels any charge. Its O are matched to the perfect film's by the least movement, which also names any vacant site, and a distance from the defect is from the nearest of that site and its H. r²SCAN and LAK are meta-GGAs, and HSE06 is a screened hybrid. A quadrupole coupling, as NMR sees it, is C_Q = eQV_zz/h, where V_zz is the largest principal value in size of the electric field gradient at the nucleus, with the atoms at rest and no spin. η is that tensor's asymmetry, from 0 to 1, and near 1 the sign of C_Q means little. Q is 2.85783 for ²H, −25.58 for ¹⁷O, 772 for ¹¹⁵In, 107 for ⁷¹Ga and 122 for ⁶⁷Zn, in mb (Pyykkö, Mol. Phys. 116, 1328, 2018), the last good to 8%. The cores are frozen, so their polarisation is left out. The atoms described are any H, any hydroxyl's O, the nearest metal to any H on metal and, where electrons are trapped, the nearby metal or pair of metals whose spheres gain most s electrons in r²SCAN. Beside an H, those must also match the metals that hold the electrons in our DFT code. If that leaves no O or no metal, the most changed one is added, which is that within 4 Å whose 1s level the defect moves most, up or down. In, Ga and Zn count as bonded to O within 2.65, 2.35 and 2.5 Å, and to H within 2.45, 2.2 and 2.25, and H to O within 1.3.", "film's_making": "The film is modelled by 7 cubic, periodic and stoichiometric cells of 162 atoms, with no surface and no hydrogen of their own. A learned potential cooled each from a melt, at 10 K/ps from 1,900 to 700 K, at no pressure. 1 more of this film's cells was dropped for beginning to crystallise. r²SCAN relaxed the cells to zero pressure, though a cube keeps a shear stress of about 1 GPa, and aged them: it put a vacancy (neutral, and +2) or a proton at each O, or a hydride beside each metal atom, relaxed, undid that and relaxed again, and kept any form that was over 0.04 eV lower with no O–O or metal–metal bond. A wider search can still find lower ones. A sputtered or ALD film isn't made so, and its structure may differ.", "known_errors": "Against PySCF's r²SCAN with all electrons in 11 small molecules, the gradients at In, Ga and Zn were on average 10 to 12% too small with the usual potentials, and 2 to 4% with semicore ones, which free the next s and p shells. With either they were about 4% too small at O, and 3% too large at H. In four cells of amorphous InGaZnO₄, semicore potentials raised In's by 10%, Ga's by 9% and Zn's by 4%. No value here is corrected for that. In five defects' cells with the usual potentials, a cutoff of 600 eV or four k-points moved an element's in r²SCAN by under 1% on average. No larger cell was tried, and no second code has repeated a film.", "lab_check": "Against seven measured couplings of Zn, Ga and O in crystalline oxides and hydroxides, r²SCAN's median miss was 20%, which misses our bar of 15%, LAK's 20% and HSE06's 18%. r²SCAN's were 20 to 26% too small at three Ga, 43% at the one Zn, and up to 17% too large at three O. With semicore potentials, which we tried afterwards, its median miss was 18%. We found none at In or H, or in a film.", "series": "Quadrupole couplings: single H atoms in oxygen vacancies in amorphous In–Ga–Zn oxide (In:Ga:Zn = 5:1:6)", "cell": {"name": "cell 1, site 138", "atoms_with_no_defect": "In30 Ga6 Zn36 O90", "side_Å": 12.66, "film's_density_g/cm³": 6.14}, "charge": "+1", "hydrogen_is": "H on metal", "metals_about_the_vacant_site_in_the_perfect_film": "InGaZn", "atoms_within_4_Å_of_the_defect_or_described_below,_by_their_numbers_in_this_cell,_xyz_in_Å": "the vacant site: 0.27 -0.10 0.19; H 161: 0.00 0.00 0.00; Ga 30: 0.40 0.67 -1.44; Zn 37: -1.55 -0.99 0.27; In 14: 2.23 0.30 1.67; O 123: 2.63 -1.27 0.44; O 106: 0.54 0.46 2.81; O 156: -0.97 0.07 -2.57; O 124: 2.22 0.90 -1.66; O 160: 0.05 2.53 -1.35; O 93: -1.21 -2.48 -0.89; O 105: -3.01 0.09 -0.37; O 154: 1.97 2.34 1.41; Zn 38: -0.64 -0.95 3.20; O 84: -1.94 -1.70 2.03; Zn 53: -1.39 -1.90 -2.70; Zn 48: -2.85 0.98 -2.05; Zn 44: -1.70 3.33 -0.24; In 21: 3.60 -0.80 -1.40; In 20: 1.79 3.38 -0.39; O 158: 2.14 -2.13 -2.53; In 2: 0.10 -3.94 -0.34", "nuclei": [{"nucleus": "²H of atom 161", "is": "an H on metal", "neighbours_(and_how_many_O_each_metal_has)": "Ga at 1.64 Å (3 O), Zn at 1.86 Å (3 O); nearest O at 2.75 and 2.87 Å", "C_Q_MHz": {"r²SCAN": 0.062, "LAK": 0.064, "HSE06": 0.064}, "η": {"r²SCAN": 0.4, "LAK": 0.4, "HSE06": 0.4}}, {"nucleus": "¹⁷O of atom 158", "is": "the most changed O within 4 Å", "neighbours_(and_how_many_O_each_metal_has)": "Ga at 1.84 Å (4 O), In at 2.13 Å (6 O), In at 2.27 Å (6 O)", "from_the_defect_Å": 3.88, "in_the_perfect_film": "Ga at 1.85 Å (4 O), In at 2.15 Å (6 O), In at 2.25 Å (6 O)", "moved_from_there_Å": 0.04, "in_the_perfect_film_in_r²SCAN": {"C_Q_MHz": 4.66, "η": 0.62}, "C_Q_MHz": {"r²SCAN": 4.56, "LAK": 4.22, "HSE06": 4.82}, "η": {"r²SCAN": 0.54, "LAK": 0.55, "HSE06": 0.53}}, {"nucleus": "⁷¹Ga of atom 30", "is": "the nearest metal to an H on metal", "neighbours": "O at 1.84, 1.88 and 1.89 Å; H at 1.64 Å; nearest metal Zn at 3.08 Å", "from_the_defect_Å": 1.64, "in_the_perfect_film": "O at 1.81, 1.85, 1.88 and 1.90 Å; nearest metal Zn at 3.08 Å", "moved_from_there_Å": 0.08, "in_the_perfect_film_in_r²SCAN": {"C_Q_MHz": 19.8, "η": 0.3}, "C_Q_MHz": {"r²SCAN": -16.5, "LAK": -16.5, "HSE06": -17.5}, "η": {"r²SCAN": 0.99, "LAK": 0.98, "HSE06": 0.94}}], "other_atoms_within_4_Å": {"columns": "the atom (and its neighbours), its distance from the defect in Å, C_Q in MHz in the perfect film in r²SCAN, the same here in r²SCAN, LAK and HSE06, and η here in r²SCAN", "rows": ["Zn 37 (3 O and 1 H, was 4 O) 1.86 -7.7 25.0 25.2 25.3 0.18", "In 14 (4 O, was 5 O) 2.49 -238 -254 -251 -269 0.90", "O 123 (In3, was In4) 2.65 3.68 5.05 4.65 5.32 0.46", "O 106 (In2Zn) 2.70 4.45 5.46 5.05 5.72 0.28", "O 156 (GaZn3) 2.75 -3.24 -3.38 -3.32 -3.49 0.42", "O 124 (InGaZn) 2.86 3.67 -4.27 -4.10 -4.38 0.81", "O 160 (InGa2Zn) 2.87 2.67 2.84 2.70 2.98 0.54", "O 93 (InZn2) 2.90 -2.35 3.29 2.99 3.46 0.57", "O 105 (InZn3) 3.04 1.40 1.39 1.28 1.47 0.50", "O 154 (In3, was In4) 3.22 3.53 4.16 3.84 4.37 0.28", "Zn 38 (3 O) 3.27 50.1 50.1 51.1 50.8 0.23", "O 84 (Zn4) 3.29 -2.80 2.39 2.26 2.45 0.76", "Zn 53 (4 O) 3.58 16.9 16.3 16.5 16.4 0.63", "Zn 48 (4 O) 3.64 -22.9 21.1 21.5 21.7 0.97", "Zn 44 (4 O) 3.74 36.7 38.2 39.0 38.8 0.43", "In 21 (6 O) 3.76 -203 181 180 191 0.92", "In 20 (5 O) 3.85 331 322 320 339 0.84", "In 2 (4 O) 3.88 293 276 271 290 0.74"]}, "run_times": ["r²SCAN ground state, with core levels and field gradients, in VASP, 2 runs (162 atoms): 440 to 756 s each on 16 vCPUs (AMD EPYC, Intel Xeon).", "LAK ground state, with core levels and field gradients, in VASP (162 atoms): 543 s on 16 vCPUs (Intel Xeon).", "HSE06 ground state, with core levels and field gradients, in VASP (162 atoms): 2,702 s on 16 vCPUs (AMD EPYC)."]}